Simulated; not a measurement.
{"formula": "MgPaPuO6", "space_group": "P-31c", "property": "electric field gradients and quadrupole couplings", "method": {"name": "r²SCAN+U (U = 1 eV on Pu)", "program": "dft", "known_error": "In our tests on 74 crystals, none a known magnet or with a U, 83 quadrupole couplings lay typically 10% from the measured ones, but small ones can be far off, and in four salts with nearly degenerate d orbitals Fe's Mössbauer splittings were mostly 1.6 to 3 times too large."}, "notes": ["The gradients are for atoms at rest. Vzz is the tensor's principal value of largest size. A coupling is the size of eQVzz/h, for the isotope's tabulated quadrupole moment Q (Stone, IAEA, INDC(NDS)-0833, 2021).", "Spin–orbit coupling is left out, which can move the gradients at and beside Pa and Pu. In our tests it moved some heavy elements' by next to nothing, and Bi's in Bi₂Se₃ by over half.", "The gradients are those of the magnetic state, whose order, uneven filling of the orbitals or slight distortion can give a site a gradient or an asymmetry that the structure's symmetry forbids. Where it makes a site's atoms differ, the largest is given. An NQR line leaves out the hyperfine field of that order, which would split it.", "The remaining notes are on the crystal's structure and ground state.", "Few compounds of Pa have been made, so a missing competing phase is likelier than usual.", "With spin–orbit coupling a gap in r²SCAN+U is usually too narrow, so it needn't be nearer the real one than the gap without.", "r²SCAN+U can choose the wrong magnetic order, or give one to a crystal that really has none."], "caution": "Some of these results are doubtful; see the notes after them.", "values": {"sites": {"Mg": {"Vzz_1e21_V_per_m2": 0.21, "asymmetry": 0.0, "Vzz_axis": "along c", "isotope": "25Mg", "quadrupole_coupling_size_MHz": 1.0, "highest_NQR_line_MHz": 0.3}, "Pa": {"Vzz_1e21_V_per_m2": null}, "Pu": {"Vzz_1e21_V_per_m2": null}, "O": {"Vzz_1e21_V_per_m2": -3.13, "asymmetry": 0.95, "isotope": "17O", "quadrupole_coupling_size_MHz": 1.93, "highest_NQR_line_MHz": 0.516}}}, "structure": {"cell": {"a": 5.375, "c": 9.644}, "sites": [["Mg", "2c", "1/3", "2/3", 0.25], ["Pa", "2b", 0, 0, 0], ["Pu", "2d", "2/3", "1/3", 0.25], ["O", "12i", 0.0042, 0.3365, 0.1315]], "relaxed_in": "r²SCAN+U (U = 1 eV on Pu)", "starting_structure": "a calculated one from the Alexandria database"}, "ground_state": {"method": "r²SCAN+U", "program": "dft", "energy_above_hull_meV_per_atom": 101, "magnetic_order": "ferromagnetic", "kind_of_order_is_decided_in_this_method": false}, "notes_on_the_results": {"notes": ["In 10²¹ V/m², Vzz comes out as −7.12 (asymmetry 0.00) at Pa and +23.4 (asymmetry 0.00) at Pu. That isn't given as a value, since the f shell may be partly filled, and this calculation can't be relied on for which of its orbitals are filled.", "Where the asymmetry is near 1, Vzz's sign and axis say little.", "The remaining notes are on the crystal's structure and ground state.", "The ground state's moments on plutonium are the spins alone, without the orbital moments that spin–orbit coupling brings. The real moments on plutonium, and their order, may be quite different, or they may vanish.", "The magnetic order is undecided, since the lowest states are too close to rank with confidence.", "The gap depends on the order: in r²SCAN+U and on the same k-points, another state, with opposed spins and no net moment, has a gap that is 0.11 eV wider.", "The electrons with a U may settle in several states, and this is the lowest that a search found in this cell."]}, "run_times": {"this_property": ["r²SCAN+U single point with electric field gradients (18 atoms, 196 k-points, spin-polarised): 35 s on 16 vCPUs (Intel Xeon)."]}}